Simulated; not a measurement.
{"formula": "K2MnF4", "space_group": "I4/mmm", "property": "magnetocrystalline anisotropy and orbital moments", "method": {"name": "r²SCAN with spin–orbit coupling, in the projected form, by second variation", "program": "dft", "known_error": "On insulators with first-row d³ or high-spin d⁵ ions in our tests, it missed the measured anisotropy by up to 0.35 meV per magnetic atom. On eight of those in the DFT code, second variation missed by up to 0.13 meV, which was half of that crystal's measured value, and gave the wrong sign for one with a tiny anisotropy. r²SCAN has no unique form for spins that can tilt. On 60 random magnets with small cells, in the DFT code but with older PAW data and coarser k-meshes, the spin–orbit part in its multicollinear form, which we trust less, differed from the projected form's by a median of 21%, and had the other sign for 6. In the projected form, second variation came within 10% of self-consistent runs for 56 of the 58 of those that had both."}, "notes": ["In the calculated order, spins are opposed in all of the Mn–Mn pairs at 4.18 Å and in none at 5.91 Å. The real crystal's pattern can be another.", "The anisotropy is for 0 K, and includes the dipolar energy. We haven't tested the orbital moments against measurements.", "An element's sites are numbered as they come in the structure.", "The remaining notes are on the crystal's structure and ground state.", "In our tests on five chlorides and bromides, the gap in r²SCAN with a U was up to 1.5 eV too narrow. We have tested no fluoride, whose gap may be several eV too narrow.", "r²SCAN+U can choose the wrong magnetic order, or give one to a crystal that really has none."], "caution": "The crystal's structure or ground state is in some doubt; see the notes after the results.", "values": {"anisotropy_constant_MJ_per_m3": 0.051, "anisotropy_energy_meV_per_magnetic_atom": 0.037, "easy_axis": "c", "hard_axis": "[1 −1 0]", "direction_is_clear_of_the_known_error": false, "orbital_moments_μB": {"spins along c": {"Mn": 0.002}, "spins along [110]": {"Mn": 0.002}}}, "structure": {"cell": {"a": 4.176, "c": 13.204}, "sites": [["K", "4e", 0, 0, 0.3546], ["Mn", "2a", 0, 0, 0], ["F", "4c", 0, 0.5, 0], ["F", "4e", 0, 0, 0.1597]], "relaxed_in": "r²SCAN+U (U = 1.7 eV on Mn)", "starting_structure": "a calculated one from the Materials Project"}, "ground_state": {"method": "r²SCAN+U", "program": "dft", "energy_above_hull_meV_per_atom": 1, "magnetic_order": "antiferromagnetic"}, "notes_on_the_results": {"notes": ["Spin–orbit coupling is added to the collinear state by second variation. In r²SCAN the spin moments within atomic spheres are Mn ±4.19, F2 ±0.04 μB. This calculation leaves out the U, so its moments and gap differ from the ground state's. Without spin–orbit coupling, and on a rough k-mesh, the gap is about 3.1 eV.", "The easiest direction comes out as c. Spins along [110] cost 0.0365 meV per magnetic atom more, and along [1 −1 0], the hardest, 0.0386. The barrier between the first two is K = 0.051 MJ/m³. K is less than semilocal functionals usually miss by in an insulator, so which direction is easier isn't settled. The order has less symmetry than the crystal, and this is for the domain whose spins are reversed by the shortest step along [1 −1 1] and kept by that along [111].", "In meV per magnetic atom, the energy along [110] less that along c is made of +0.0003 from spin–orbit coupling in second variation and +0.0362 from the dipolar fields between the atoms (without a sample's shape). Half the change in each element's spin–orbit energy is K +0.0003, Mn +0.0031, F −0.0029. That splits what two elements cause together equally between them, and would add up to the first part if second order were exact.", "Orbital moments are means over a site's atoms, projected on orthogonalised (Löwdin) atomic orbitals, in second variation, and positive where parallel to the atom's spin.", "The dipolar part is summed over the spin density of the run without spin–orbit coupling. It leaves out each atom's field on itself, taking an atom to be all the points that lie nearest to it. With touching spheres as the atoms, it would be +0.0377 meV per magnetic atom, in place of +0.0362.", "In its projected form, r²SCAN sees the spin density only along the direction that is being tested, so a tilt of the spins away from that direction has no exchange field.", "By the DFT code's own check, second variation's spin–orbit part may be off even in sign, through terms of higher order in the coupling or too coarse a k-mesh.", "The finest k-mesh has 288 points, with a smearing of 0.05 eV. The directions are compared by their free energies at that smearing. The PAW data and the cutoff, of 627 eV, are the defaults of the DFT code.", "The remaining notes are on the crystal's structure and ground state.", "Learned potentials relaxed some other structures of this formula and put them higher, and DFT didn't calculate them, so one may still be lower."]}, "run_times": {"this_property": ["r²SCAN single point (14 atoms, 36 k-points, spin-polarised): 11 s on 4 vCPUs (Intel Xeon).", "NumPy and SciPy, dipolar sum over the spin density: 9 s on 4 vCPUs (Intel Xeon).", "r²SCAN single point with force-theorem magnetic anisotropy, continued from the converged state, 2 runs (14 atoms, 36 k-points, spin-polarised): 34 s and 1.8 min (288-point k-mesh for the non-self-consistent bands) on 4 vCPUs (Intel Xeon).", "Together these used 11 vCPU-minutes."]}}